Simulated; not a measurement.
{"formula": "AcNiOsO6", "space_group": "P312", "property": "effective masses", "method": {"name": "r²SCAN+U without spin–orbit coupling or phonons, as the bare bands' conductivity masses, averaged over each edge's carriers at 300 K", "program": "The DFT code and BoltzTraP2 26.3.1"}, "notes": ["A carrier's mass is the harmonic mean over directions.", "The distance to the next band is the least at one k-point, among the states within 0.1 eV of the edge.", "The moments are held in their order, which a real crystal may have lost at 300 K. Another order, even of nearly the same energy, can halve or double a heavy mass.", "These masses can depend strongly on the U, and with the same U two codes differed by a quarter in one of our tests. Real carriers in such a crystal may hop as small polarons, which are left out.", "The remaining notes are on the crystal's structure and ground state.", "The ground state's two gaps alone don't show whether spin–orbit coupling has inverted the bands.", "With spin–orbit coupling a gap in r²SCAN+U is usually too narrow, unless the bands are inverted, so it needn't be nearer the real one than the gap without.", "The magnetic orders were compared without spin–orbit coupling, which is strong on Os, and can change which is lowest.", "r²SCAN+U can choose the wrong magnetic order, or give one to a crystal that really has none."], "caution": "Some of these results are doubtful; see the notes after them.", "structure": {"cell": {"a": 5.232, "c": 5.226}, "sites": [["Ni", "1a", 0, 0, 0], ["Ac", "1d", "1/3", "2/3", 0.5], ["Os", "1e", "2/3", "1/3", 0], ["O", "6l", 0.3531, 0.0595, 0.7946]], "relaxed_in": "r²SCAN+U (U = 2.4 eV on Ni)", "starting_structure": "a calculated one from the Alexandria database"}, "values": {"electron_mass_mₑ": 3.1, "electron_masses_by_direction_mₑ": {"in the ab plane": 3.1, "along c": 3.1}, "electron_density_of_states_mass_mₑ": 4.3, "effective_density_of_conduction_states_at_300_K_per_cm3": 2.2e+20, "distance_to_the_next_conduction_band_of_its_spin_eV": 0.0, "hole_mass_mₑ": 5.5, "hole_masses_by_direction_mₑ": {"in the ab plane": 4.3, "along c": 13}, "hole_density_of_states_mass_mₑ": 7.0, "effective_density_of_valence_states_at_300_K_per_cm3": 4.6e+20, "distance_to_the_next_valence_band_of_its_spin_eV": 0.73}, "ground_state": {"method": "r²SCAN+U", "program": "dft", "energy_above_hull_meV_per_atom": 24, "magnetic_order": "antiferromagnetic"}, "notes_on_the_results": {"notes": ["Spin–orbit coupling, which is left out, takes much of r²SCAN+U's gap, so the real masses may be far from these, and even several times lighter.", "Two bands of one spin meet at the conduction bottom, to within 5 meV.", "The gap of these bands, 0.20 eV, is well under HSE06's, 1.29, but HSE06 can overstate the gaps of such compounds, so either may be the nearer.", "The real crystal may be a metal, without these band edges.", "The magnetic cell is twice as large as the crystal's primitive cell. That folds the bands, so the next band can be the same one, brought from another wavevector.", "The remaining notes are on the crystal's structure and ground state.", "The crystal has moments on Os, which has no U, and in our tests on such compounds so narrow a gap in r²SCAN+U was typically a seventh of HSE06's."], "on_the_method": {"known_error": "We have no test on magnets or on bands as narrow as its electrons' and holes', whose masses depend strongly on the functional and the U, and whose real carriers often hop as small polarons."}}, "run_times": {"this_property": ["r²SCAN+U single point with band energies, 5 runs (18 atoms, 500 k-points, spin-polarised): from 35 s (bands at 35 k-points) to 3.8 min (bands at 320 k-points) on 16 vCPUs, summing to 8.1 min.", "BoltzTraP2, band interpolation and Boltzmann transport (18 atoms, 12 bands, 190 irreducible k-points): 5 s on 4 vCPUs (AMD EPYC).", "Together these used 2.2 vCPU-hours."]}}